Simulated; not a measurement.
{"formula": "BaThSb2", "space_group": "R-3m", "property": "spin–orbit splittings at the band edges", "method": {"name": "r²SCAN with spin–orbit coupling", "program": "dft", "known_error": "In our tests on 11 semiconductors with no atom heavier than tellurium, r²SCAN's split-off energies were typically 5% under the measured ones (in Carrier and Wei, arXiv:cond-mat/0403409), while its gaps are usually too narrow, and its spin splittings have had only one test against measurement (Sakano et al., arXiv:1205.3005)."}, "notes": ["The bands, and so the gap, were made self-consistent with spin–orbit coupling, with no atom moved.", "The crystal has an inversion, which with time reversal keeps every level twofold, so no band's spins are split.", "Coordinates of k are in the reciprocal axes of the conventional cell.", "The remaining notes are on the crystal's structure and ground state.", "With spin–orbit coupling a gap in r²SCAN+rVV10 is usually too narrow, so it needn't be nearer the real one than the gap without."], "caution": "Some of these results are doubtful; see the notes after them.", "structure": {"cell": {"a": 4.667, "c": 23.845}, "sites": [["Ba", "3a", 0, 0, 0], ["Th", "3b", 0, 0, 0.5], ["Sb", "6c", 0, 0, 0.2393]], "relaxed_in": "r²SCAN+rVV10", "starting_structure": "a calculated one from the Alexandria database"}, "values": {"r²SCAN_gap_without_the_coupling_eV": 0.3, "r²SCAN_gap_with_the_coupling_eV": 0.1, "valence_top_at": "Γ", "conduction_bottom_at": "zone-boundary point k = (0, 0.5, 1)", "valence_split_off_energy_eV": 0.56, "valence_spin_splitting_meV": 0, "valence_spin_splitting_coefficient_α_eV_Å": 0, "conduction_spin_splitting_meV": 0, "conduction_spin_splitting_coefficient_α_eV_Å": 0}, "ground_state": {"method": "r²SCAN+rVV10", "program": "dft", "energy_above_hull_meV_per_atom": 0, "magnetic_order": "none"}, "notes_on_the_results": {"notes": ["In so narrow a gap the coupling may have inverted the bands, which this calculation doesn't check.", "Without the coupling, the valence edge at Γ has three levels within 178 meV. With it, the second pair of levels there lies 136 meV lower than the first, and the third 649 meV lower. That fits one threefold level which the crystal field has split, with a split-off energy of 561 meV, though the levels' orbitals weren't examined.", "Without the coupling, the conduction edge isn't a threefold level that lies clear of the other bands, so it gets no split-off energy.", "The remaining notes are on the crystal's structure and ground state.", "In r²SCAN+rVV10, a gap as narrow as this crystal's is often half the real one, or less."]}, "run_times": {"this_property": ["r²SCAN single point, 2 runs (4 atoms): 4 s (64 k-points) and 6 s (256 k-points) on 4 vCPUs.", "r²SCAN single point with band energies, 2 runs (4 atoms, 196 k-points): 7 s (bands at 8 k-points) and 11 s (bands at 98 k-points) on 4 vCPUs (Intel Xeon 6975P-C).", "r²SCAN+SOC single point with band energies (4 atoms, 108 k-points, with a search for the band edges over many further k-points): 7 s on 16 vCPUs (AMD EPYC).", "Together these used 3.7 vCPU-minutes."]}}